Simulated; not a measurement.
{"formula": "PbZrO3", "space_group": "Pnma", "property": "Seebeck coefficient against doping and temperature", "of": {"carriers": "electrons"}, "method": {"name": "Boltzmann equation at a constant relaxation time, on HSE06's bands with spin–orbit coupling, as our own script fitted them to its levels and r²SCAN's", "program": "The DFT code and BoltzTraP2 26.3.1", "known_error": "In our only tests with gaps over 1 eV in r²SCAN, on three oxides and TiCoSb, whose gaps reach 2.2 eV, it fell short of all 14 measured coefficients, typically by a third. Our checks add no k-points between the lines that a note describes, so a value can occasionally be off by several times what they show, above all where many bands cross near an edge, as in a supercell."}, "notes": ["Each mass is that of one parabolic band with as many electrons and the same conductivity or Seebeck coefficient.", "The values without an axis are for grains of all orientations side by side.", "While one sign of carrier conducts, the coefficient depends on how the relaxation time changes with energy, and not on its length. The second set of values has scattering in proportion to the density of states, which in doped crystals missed measurements by more, nearly always falling short, and sometimes had the wrong sign.", "Doping only moves the Fermi level in the static crystal's bands, which is crude at 10²¹ per cm³. Phonon drag and polarons are left out, and whether the crystal can be so doped or so heated isn't calculated.", "The remaining notes are on the crystal's structure and ground state.", "The gap in r²SCAN is typically 20 to 30% too narrow, by our tests.", "With spin–orbit coupling a gap in r²SCAN is usually too narrow, so it needn't be nearer the real one than the gap without."], "caution": "The crystal's structure or ground state is in some doubt; see the notes after the results.", "values": {"net_doping_per_cm3": [1e+18, 1e+19, 1e+20, 1e+21], "seebeck_coefficient_microvolt_per_K": {"300 K": [-388, -200, -70, -35], "600 K": [-496, -302, -148, -70], "900 K": [-581, -386, -214, -101]}, "seebeck_coefficient_with_scattering_by_density_of_states_microvolt_per_K": {"300 K": [-338, null, -22, 2], "600 K": [-424, -230, -60, 6], "900 K": [-481, -285, -104, 1]}, "seebeck_coefficient_by_axis_microvolt_per_K": {"a": {"300 K": [-386, -198, -72, -40], "600 K": [-500, -307, -158, -79], "900 K": [-594, -399, -229, -112]}, "b": {"300 K": [null, null, -67, -29], "600 K": [-491, -297, -137, -60], "900 K": [-568, -372, -198, -90]}, "c": {"300 K": [null, -200, -74, -37], "600 K": [-502, -309, -158, -74], "900 K": [-593, -398, -226, -105]}}, "conductivity_over_relaxation_time_1e18_per_ohm_m_s": {"300 K": [null, null, 5.7, 40], "600 K": [0.06, 0.59, 5.4, 37], "900 K": [0.052, 0.52, 4.8, 33]}, "conductivity_over_relaxation_time_by_axis_1e18_per_ohm_m_s": {"a": {"300 K": [0.049, 0.48, 4.3, 37], "600 K": [0.045, 0.45, 4.2, 34], "900 K": [0.041, 0.41, 3.9, 30]}, "b": {"300 K": [null, null, 8.7, 47], "600 K": [0.089, 0.88, 7.8, 43], "900 K": [0.074, 0.73, 6.6, 38]}, "c": {"300 K": [null, 0.47, 4.3, 37], "600 K": [0.045, 0.44, 4.2, 33], "900 K": [0.041, 0.41, 3.9, 29]}}, "fermi_level_above_the_conduction_band_bottom_eV": {"300 K": [-0.05, 0.02, 0.16, 0.43], "600 K": [-0.16, -0.04, 0.13, 0.4], "900 K": [-0.31, -0.12, 0.08, 0.37]}, "conductivity_mass_in_electron_masses": {"300 K": [null, null, 0.49, 0.7], "600 K": [0.47, 0.48, 0.52, 0.76], "900 K": [0.54, 0.55, 0.59, 0.86]}, "seebeck_mass_in_electron_masses": {"300 K": [0.44, 0.44, 0.52, 1.2], "600 K": [0.51, 0.52, 0.64, 1.2], "900 K": [0.66, 0.67, 0.78, 1.2]}, "highest_power_factor_over_relaxation_time_1e10_W_per_m_K2_s": {"300 K": null, "600 K": 19, "900 K": 34}, "doping_at_that_power_factor_per_cm3": {"300 K": null, "600 K": 6e+20, "900 K": 7e+20}, "seebeck_coefficient_at_that_power_factor_microvolt_per_K": {"300 K": null, "600 K": -86, "900 K": -114}, "with_a_coefficient_of_at_least_100_microvolt_per_K": {"highest_power_factor_over_relaxation_time_1e10_W_per_m_K2_s": {"300 K": null, "600 K": 18}, "doping_at_that_power_factor_per_cm3": {"300 K": null, "600 K": 4e+20}, "seebeck_coefficient_at_that_power_factor_microvolt_per_K": {"300 K": null, "600 K": -100}}, "gap_of_these_bands_eV": 3.37}, "structure": {"cell": {"a": 5.853, "b": 8.255, "c": 5.847}, "sites": [["Pb", "4c", 0.0132, 0.25, 0.4924], ["Zr", "4a", 0, 0, 0], ["O", "4c", 0.4916, 0.25, 0.5703], ["O", "8d", 0.2177, 0.5379, 0.7173]], "relaxed_in": "r²SCAN", "starting_structure": "a calculated one from the Materials Project"}, "ground_state": {"method": "r²SCAN", "program": "dft", "energy_above_hull_meV_per_atom": 46, "magnetic_order": "none"}, "notes_on_the_results": {"notes": ["The bands are r²SCAN's, corrected by a fit to HSE06's own levels at 38 k-points. Near the edges the fit misses a point that is left out of it by about 2 meV, on average.", "The bands have a gap of 3.37 eV, against a gap of 2.78 eV in r²SCAN with spin–orbit coupling.", "Within 0.3 eV of their bottom, the conduction bands have minima at Γ (one valley) and at the zone-boundary point k = (0.5, 0, 0.5) (one valley, shared by 2 bands, 0.21 eV higher). Here k is in the reciprocal axes of the conventional cell. Valleys with a barrier of under 15 meV between them count as one. Where two bands cross, the interpolation can make the crossing look like a valley.", "The sums count the calculated bands' states within 1.2 eV of the band edges, with BoltzTraP2's limit on the Fermi function's argument (fd._FD_XMAX) set to 60. For the second set, our script finds the mean squared velocity at each energy in bins of 0.005 meV, on up to eight randomly shifted k-meshes.", "BoltzTraP2 interpolated the bands from 531 k-points that symmetry leaves distinct, and misses further points near the edges by about 1 meV. The crystal's lattice planes lie up to 8.3 Å apart, so each k-point near a band edge was put on a line of 12 across the zone, at right angles to those planes. As a check, the sums were repeated with lines of half as many, and with a Fourier series that is smoother from one line to the next, each time with other random shifts. That changes the given tables of Seebeck coefficients and conductivities by 5% or less, with a coefficient's size taken as at least 86 μV/K and at most 500. Any that it changes by over 5%, or doesn't give, is null, as is an axis's coefficient wherever its conductivity is. So is any mass or power factor that rests on one, or itself changes by over 10%, or whose best doping isn't settled.", "The highest power factor is sought among the dopings of 10¹⁷ to 10²¹ per cm³ that give the coefficient the carriers' own sign, and leave the Fermi level within 0.5 eV of the gap. At 600 K its coefficient is under 100 μV/K in size, so the carriers' own conduction of heat would leave a poor thermoelectric.", "The remaining notes are on the crystal's structure and ground state.", "Another structure of this formula, a measured one (COD 2003071) in space group Pbam, lies 12 meV per atom below the crystal."]}, "run_times": {"this_property": ["r²SCAN+SOC single point with band energies, 6 runs (20 atoms, 36 k-points): from 10 s (bands at 16 k-points) to 47 s (bands at 50 k-points) on 16 vCPUs, summing to 2.3 min.", "Gaussian-process model of a hybrid's correction to the bands, 3 runs: 2 s each on 4 vCPUs (AMD EPYC), summing to 6 s.", "HSE06+SOC single point with band energies, 4 runs (20 atoms, 18 k-points, light settings): from 91 s (bands at 6 k-points) to 1.9 min (bands at 9 k-points) on 32 vCPUs (Intel Xeon), summing to 6.7 min.", "r²SCAN+SOC single point with band energies, 5 runs (20 atoms, 36 k-points): from 81 s to 2.9 min (both of those: bands at 75 k-points) on 16 vCPUs (Intel Xeon), summing to 9.8 min.", "BoltzTraP2, band interpolation and Boltzmann transport, 3 runs (20 atoms, 11 bands): from 10 s to 14 s (both of those: 531 irreducible k-points) on 4 vCPUs (AMD EPYC), summing to 37 s.", "BoltzTraP2, band interpolation and search for valleys (20 atoms, 11 bands, 164 irreducible k-points): 3 s on 4 vCPUs (AMD EPYC).", "Together these used 6.8 vCPU-hours."]}}